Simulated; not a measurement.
{"material": "β-In₀.₂₅Ga₁.₇₅O₃/β-Al₁.₂₅In₀.₅Ga₀.₂₅O₃ on β-Ga₂O₃(010)", "family": "junctions of β-Ga₂O₃'s alloys", "design": {"substrate": "beta-Ga2O3", "face": "010", "first": "beta-In0.25Ga1.75O3", "second": "beta-Al1.25In0.5Ga0.25O3"}, "junction": "β-In₀.₂₅Ga₁.₇₅O₃/β-Al₁.₂₅In₀.₅Ga₀.₂₅O₃ on β-Ga₂O₃(010)", "structure": "β-gallia", "substrate": "β-Ga₂O₃", "face": "(010)", "method": {"program": "dft", "version": "0.2.0 for most permittivities and relaxations of superlattices", "settings": "PAW at 520 eV. Each layer is relaxed in r²SCAN as a strained bulk crystal. Its band edges are those of a dielectric-dependent hybrid, which is PBE0 with its share of exact exchange set once to the inverse of the layer's electronic permittivity in r²SCAN. r²SCAN adds the shifts from a finer k-mesh and from spin–orbit coupling. The potentials at the atoms of an r²SCAN superlattice line up the two layers, whose middles are held while the interfaces relax, and the barriers are the mean of its two interfaces'."}, "check_against_measurements": {"summary": "The barrier for electrons was compared with 10 measured junctions of β-(Al,Ga)₂O₃ on β-Ga₂O₃ (Bhuiyan et al., 2020, 2021 and 2023; Wakabayashi et al., 2018), each a valence offset from photoemission plus measured gaps, with up to 52% Al, which was rounded to eighths. Its mean error was 0.07 eV in a value and 0.12 eV in a change between two junctions, but nine of the ten come from one laboratory and are uncertain by 0.15 to 0.2 eV, and four are on (100), which isn't offered here since its calculated value depends by up to 0.2 eV on where the alloy's cell is cut. The barrier for holes, on which the type of alignment rests, failed its check, and the face's effect, alloys with In or more Al, other substrates and the gaps are unchecked.", "properties": {"barrier for electrons": {"bar": "met", "least_change_taken_as_resolved": "0.2 eV"}}, "failed": {"barrier for holes": "an error in a change of 0.133 eV, against a bar of 0.06 and 0.125 for predicting no change"}}, "warnings": "An alloy is one small ordered cell, the interfaces are undoped, and the atoms don't vibrate. Whether a layer could be grown, or would relax its strain, separate or take another structure, is untested.", "definitions": "The barrier for electrons is the second layer's conduction edge less the first's, and that for holes is the first's valence edge less the second's. Of the four methods, the last is the result, and the only one that the check against measurements speaks of. The substrate only sets the lattice in the plane. Strain is positive under tension, against a lattice that in an alloy is interpolated linearly between calculated ones.", "barriers_from_the_first_layer_into_the_second_eV": {"r²SCAN": {"electrons": 0.588, "holes": -0.178}, "HSE06": {"electrons": 0.498, "holes": -0.15}, "dielectric-dependent hybrid": {"electrons": 0.63, "holes": 0.113}, "that hybrid with spin–orbit coupling": {"electrons": 0.631, "holes": 0.114}}, "calculated_alignment": "straddling (type I)", "layers": [{"material": "β-In₀.₂₅Ga₁.₇₅O₃", "is_an_ordered_model_of_an_alloy": true, "strains_along_the_cell_vectors_in_the_plane_percent": [-0.89, -1.46], "principal_strains_in_the_plane_percent": [-1.8, -0.75], "strain_along_the_growth_percent": 0.91, "mean_bonds_A": {"In–O": 2.131, "Ga–O": 2.003, "Ga–O in tetrahedra": 1.841}, "electronic_permittivity_r2scan": 3.8, "share_of_exact_exchange": 0.263, "orbitals_of_the_edges_r2scan": {"valence": {"O 2p": 0.984, "Ga 3d": 0.012}, "conduction": {"O 2s": 0.313, "O 2p": 0.016, "In 5s": 0.104, "Ga 4s": 0.558, "Ga 4p": 0.008}}, "gap_eV": {"r²SCAN": 2.866, "HSE06": 3.999, "dielectric-dependent hybrid": 4.845, "that hybrid with spin–orbit coupling": 4.846}, "structure_before_relaxing_A": {"symbols": ["O", "O", "O", "O", "O", "O", "O", "O", "O", "O", "O", "O", "In", "Ga", "Ga", "Ga", "Ga", "Ga", "Ga", "Ga"], "cell": [[5.809, 0.0, 0.0], [-2.925066, 11.899769, 0.0], [0.0, 0.0, 3.109887]], "positions": [[0.156354, 1.963462, 0.0], [2.764431, 2.05866, 0.0], [0.04208, 5.902285, 0.0], [2.841854, 5.997484, 0.0], [0.119503, 9.841109, 0.0], [2.72758, 9.936307, 0.0], [4.304387, 0.047599, 1.554943], [1.582036, 3.891225, 1.554943], [4.190113, 3.986423, 1.554943], [-1.306179, 7.913346, 1.554943], [1.301898, 8.008545, 1.554943], [-1.420453, 11.85217, 1.554943], [2.990452, 4.045922, 0.0], [-0.106518, 7.853848, 0.0], [1.356015, 1.903963, 1.554943], [1.527919, 9.995806, 1.554943], [4.354899, 1.070979, 0.0], [-1.470965, 10.82879, 0.0], [-0.008432, 4.878905, 1.554943], [2.892366, 7.020864, 1.554943]]}, "structure_after_relaxing_A": {"symbols": ["O", "O", "O", "O", "O", "O", "O", "O", "O", "O", "O", "O", "In", "Ga", "Ga", "Ga", "Ga", "Ga", "Ga", "Ga"], "cell": [[5.809, 0.0, 0.0], [-2.925066, 11.899769, 0.0], [0.0, 0.0, 3.114015]], "positions": [[0.124388, 1.845906, 0.0], [2.699925, 1.914198, 0.0], [0.081473, 5.960516, -0.0], [2.884806, 6.1848, -0.0], [0.124481, 9.860143, -0.0], [2.716073, 9.915965, 0.0], [4.298058, 0.012219, 1.557008], [1.491757, 3.828511, 1.557008], [4.354042, 3.953221, 1.557008], [-1.255547, 7.968567, 1.557008], [1.29488, 8.059449, 1.557008], [-1.4658, 11.780909, 1.557008], [2.986466, 4.070566, -0.0], [-0.081876, 7.893461, -0.0], [1.287049, 1.800405, 1.557008], [1.520232, 10.016515, 1.557008], [4.311477, 0.996902, 0.0], [-1.484358, 10.798468, 0.0], [0.034155, 4.96661, 1.557008], [2.917659, 7.170362, 1.557008]]}}, {"material": "β-Al₁.₂₅In₀.₅Ga₀.₂₅O₃", "is_an_ordered_model_of_an_alloy": true, "strains_along_the_cell_vectors_in_the_plane_percent": [0.22, -0.69], "principal_strains_in_the_plane_percent": [-1.27, 0.47], "strain_along_the_growth_percent": 0.75, "mean_bonds_A": {"In–O": 2.134, "Al–O": 1.972, "Al–O in tetrahedra": 1.783, "Ga–O in tetrahedra": 1.824}, "electronic_permittivity_r2scan": 3.33, "share_of_exact_exchange": 0.301, "orbitals_of_the_edges_r2scan": {"valence": {"O 2p": 0.969, "Al 3p": 0.019}, "conduction": {"O 2s": 0.273, "O 2p": 0.115, "In 5s": 0.261, "In 5p": 0.022, "Al 3s": 0.174, "Al 3p": 0.009, "Ga 4s": 0.144}}, "gap_eV": {"r²SCAN": 3.276, "HSE06": 4.346, "dielectric-dependent hybrid": 5.589, "that hybrid with spin–orbit coupling": 5.59}, "structure_before_relaxing_A": {"symbols": ["O", "O", "O", "O", "O", "O", "O", "O", "O", "O", "O", "O", "In", "In", "Al", "Al", "Al", "Al", "Al", "Ga"], "cell": [[5.809, 0.0, 0.0], [-2.925066, 11.899769, 0.0], [0.0, 0.0, 3.05942]], "positions": [[0.156354, 1.963462, 0.0], [2.764431, 2.05866, 0.0], [0.04208, 5.902285, 0.0], [2.841854, 5.997484, 0.0], [0.119503, 9.841109, 0.0], [2.72758, 9.936307, 0.0], [4.304387, 0.047599, 1.52971], [1.582036, 3.891225, 1.52971], [4.190113, 3.986423, 1.52971], [-1.306179, 7.913346, 1.52971], [1.301898, 8.008545, 1.52971], [-1.420453, 11.85217, 1.52971], [2.990452, 4.045922, 0.0], [-0.106518, 7.853848, 0.0], [1.356015, 1.903963, 1.52971], [1.527919, 9.995806, 1.52971], [4.354899, 1.070979, 0.0], [-1.470965, 10.82879, 0.0], [-0.008432, 4.878905, 1.52971], [2.892366, 7.020864, 1.52971]]}, "structure_after_relaxing_A": {"symbols": ["O", "O", "O", "O", "O", "O", "O", "O", "O", "O", "O", "O", "In", "In", "Al", "Al", "Al", "Al", "Al", "Ga"], "cell": [[5.809, 0.0, 0.0], [-2.925066, 11.899769, 0.0], [0.0, 0.0, 3.074886]], "positions": [[0.1511, 1.742636, 0.0], [2.724637, 1.835221, 0.0], [0.077557, 5.701297, 0.0], [2.804327, 6.116654, 0.0], [0.156726, 10.068275, 0.0], [2.720394, 10.160641, 0.0], [4.319425, 0.119323, 1.537443], [1.414501, 3.685372, 1.537443], [4.323824, 3.931328, 1.537443], [-1.394693, 8.044784, 1.537443], [1.43553, 8.239905, 1.537443], [-1.445135, 11.78812, 1.537443], [2.93513, 3.978178, 0.0], [-0.026764, 7.884474, 0.0], [1.288566, 1.720147, 1.537443], [1.572087, 10.191712, 1.537443], [4.338347, 0.999544, 0.0], [-1.460451, 10.894951, 0.0], [0.015272, 4.7797, 1.537443], [2.88896, 7.11543, 1.537443]]}}], "superlattice": {"thicknesses_A": {"β-Al₁.₂₅In₀.₅Ga₀.₂₅O₃": 10.8, "β-In₀.₂₅Ga₁.₇₅O₃": 10.9}, "atoms_held": [2, 5, 9, 12, 16, 19, 22, 25, 29, 32, 36, 39, 44, 47, 50, 53, 58, 61, 64, 67, 71, 74, 78, 81, 85, 88, 93, 96, 100, 103, 107, 110, 113, 116, 121, 124, 127, 130, 135, 138], "structure_before_relaxing_A": {"symbols": ["O", "O", "O", "O", "O", "O", "O", "O", "O", "O", "O", "O", "O", "O", "O", "O", "O", "O", "O", "O", "O", "O", "O", "O", "O", "O", "O", "O", "O", "O", "O", "O", "O", "O", "O", "O", "O", "O", "O", "O", "O", "O", "In", "In", "In", "In", "In", "In", "In", "Al", "Al", "Al", "Al", "Al", "Al", "Al", "Al", "Al", "Al", "Al", "Al", "Al", "Al", "Al", "Al", "Al", "Ga", "Ga", "Ga", "Ga", "O", "O", "O", "O", "O", "O", "O", "O", "O", "O", "O", "O", "O", "O", "O", "O", "O", "O", "O", "O", "O", "O", "O", "O", "O", "O", "O", "O", "O", "O", "O", "O", "O", "O", "O", "O", "O", "O", "O", "O", "O", "O", "In", "In", "In", "Ga", "Ga", "Ga", "Ga", "Ga", "Ga", "Ga", "Ga", "Ga", "Ga", "Ga", "Ga", "Ga", "Ga", "Ga", "Ga", "Ga", "Ga", "Ga", "Ga", "Ga", "Ga", "Ga", "Ga", "Ga"], "cell": [[5.809, 0.0, 0.0], [-2.925066, 11.899769, 0.0], [0.0, 0.0, 21.661153]], "positions": [[0.1511, 1.742636, 0.0], [0.1511, 1.742636, 3.074886], [0.1511, 1.742636, 6.149772], [0.1511, 1.742636, 9.224658], [2.724637, 1.835221, 3.074886], [2.724637, 1.835221, 6.149772], [2.724637, 1.835221, 9.224658], [0.077557, 5.701297, 0.0], [0.077557, 5.701297, 3.074886], [0.077557, 5.701297, 6.149772], [0.077557, 5.701297, 9.224658], [2.804327, 6.116654, 3.074886], [2.804327, 6.116654, 6.149772], [2.804327, 6.116654, 9.224658], [0.156726, 10.068275, 0.0], [0.156726, 10.068275, 3.074886], [0.156726, 10.068275, 6.149772], [0.156726, 10.068275, 9.224658], [2.720394, 10.160641, 3.074886], [2.720394, 10.160641, 6.149772], [2.720394, 10.160641, 9.224658], [4.319425, 0.119323, 1.537443], [4.319425, 0.119323, 4.612329], [4.319425, 0.119323, 7.687215], [1.414501, 3.685372, 1.537443], [1.414501, 3.685372, 4.612329], [1.414501, 3.685372, 7.687215], [1.414501, 3.685372, 10.762101], [4.323824, 3.931328, 1.537443], [4.323824, 3.931328, 4.612329], [4.323824, 3.931328, 7.687215], [-1.394693, 8.044784, 1.537443], [-1.394693, 8.044784, 4.612329], [-1.394693, 8.044784, 7.687215], [-1.394693, 8.044784, 10.762101], [1.43553, 8.239905, 1.537443], [1.43553, 8.239905, 4.612329], [1.43553, 8.239905, 7.687215], [-1.445135, 11.78812, 1.537443], [-1.445135, 11.78812, 4.612329], [-1.445135, 11.78812, 7.687215], [-1.445135, 11.78812, 10.762101], [2.93513, 3.978178, 0.0], [2.93513, 3.978178, 3.074886], [2.93513, 3.978178, 6.149772], [2.93513, 3.978178, 9.224658], [-0.026764, 7.884474, 3.074886], [-0.026764, 7.884474, 6.149772], [-0.026764, 7.884474, 9.224658], [1.288566, 1.720147, 1.537443], [1.288566, 1.720147, 4.612329], [1.288566, 1.720147, 7.687215], [1.572087, 10.191712, 1.537443], [1.572087, 10.191712, 4.612329], [1.572087, 10.191712, 7.687215], [1.572087, 10.191712, 10.762101], [4.338347, 0.999544, 0.0], [4.338347, 0.999544, 3.074886], [4.338347, 0.999544, 6.149772], [4.338347, 0.999544, 9.224658], [-1.460451, 10.894951, 3.074886], [-1.460451, 10.894951, 6.149772], [-1.460451, 10.894951, 9.224658], [0.015272, 4.7797, 1.537443], [0.015272, 4.7797, 4.612329], [0.015272, 4.7797, 7.687215], [2.88896, 7.11543, 1.537443], [2.88896, 7.11543, 4.612329], [2.88896, 7.11543, 7.687215], [2.88896, 7.11543, 10.762101], [0.124388, 1.845906, 12.319108], [0.124388, 1.845906, 15.433123], [0.124388, 1.845906, 18.547138], [2.699925, 1.914198, 12.319108], [2.699925, 1.914198, 15.433123], [2.699925, 1.914198, 18.547138], [2.699925, 1.914198, -0.0], [0.081473, 5.960516, 12.319108], [0.081473, 5.960516, 15.433123], [0.081473, 5.960516, 18.547138], [2.884806, 6.1848, 12.319108], [2.884806, 6.1848, 15.433123], [2.884806, 6.1848, 18.547138], [2.884806, 6.1848, -0.0], [0.124481, 9.860143, 12.319108], [0.124481, 9.860143, 15.433123], [0.124481, 9.860143, 18.547138], [2.716073, 9.915965, 12.319108], [2.716073, 9.915965, 15.433123], [2.716073, 9.915965, 18.547138], [2.716073, 9.915965, -0.0], [4.298058, 0.012219, 10.762101], [4.298058, 0.012219, 13.876116], [4.298058, 0.012219, 16.990131], [4.298058, 0.012219, 20.104146], [1.491757, 3.828511, 13.876116], [1.491757, 3.828511, 16.990131], [1.491757, 3.828511, 20.104146], [4.354042, 3.953221, 10.762101], [4.354042, 3.953221, 13.876116], [4.354042, 3.953221, 16.990131], [4.354042, 3.953221, 20.104146], [-1.255547, 7.968567, 13.876116], [-1.255547, 7.968567, 16.990131], [-1.255547, 7.968567, 20.104146], [1.29488, 8.059449, 10.762101], [1.29488, 8.059449, 13.876116], [1.29488, 8.059449, 16.990131], [1.29488, 8.059449, 20.104146], [-1.4658, 11.780909, 13.876116], [-1.4658, 11.780909, 16.990131], [-1.4658, 11.780909, 20.104146], [2.986466, 4.070566, 12.319108], [2.986466, 4.070566, 15.433123], [2.986466, 4.070566, 18.547138], [-0.081876, 7.893461, 12.319108], [-0.081876, 7.893461, 15.433123], [-0.081876, 7.893461, 18.547138], [-0.081876, 7.893461, -0.0], [1.287049, 1.800405, 10.762101], [1.287049, 1.800405, 13.876116], [1.287049, 1.800405, 16.990131], [1.287049, 1.800405, 20.104146], [1.520232, 10.016515, 13.876116], [1.520232, 10.016515, 16.990131], [1.520232, 10.016515, 20.104146], [4.311477, 0.996902, 12.319108], [4.311477, 0.996902, 15.433123], [4.311477, 0.996902, 18.547138], [-1.484358, 10.798468, 12.319108], [-1.484358, 10.798468, 15.433123], [-1.484358, 10.798468, 18.547138], [-1.484358, 10.798468, -0.0], [0.034155, 4.96661, 10.762101], [0.034155, 4.96661, 13.876116], [0.034155, 4.96661, 16.990131], [0.034155, 4.96661, 20.104146], [2.917659, 7.170362, 13.876116], [2.917659, 7.170362, 16.990131], [2.917659, 7.170362, 20.104146]]}, "structure_after_relaxing_A": {"symbols": ["O", "O", "O", "O", "O", "O", "O", "O", "O", "O", "O", "O", "O", "O", "O", "O", "O", "O", "O", "O", "O", "O", "O", "O", "O", "O", "O", "O", "O", "O", "O", "O", "O", "O", "O", "O", "O", "O", "O", "O", "O", "O", "In", "In", "In", "In", "In", "In", "In", "Al", "Al", "Al", "Al", "Al", "Al", "Al", "Al", "Al", "Al", "Al", "Al", "Al", "Al", "Al", "Al", "Al", "Ga", "Ga", "Ga", "Ga", "O", "O", "O", "O", "O", "O", "O", "O", "O", "O", "O", "O", "O", "O", "O", "O", "O", "O", "O", "O", "O", "O", "O", "O", "O", "O", "O", "O", "O", "O", "O", "O", "O", "O", "O", "O", "O", "O", "O", "O", "O", "O", "In", "In", "In", "Ga", "Ga", "Ga", "Ga", "Ga", "Ga", "Ga", "Ga", "Ga", "Ga", "Ga", "Ga", "Ga", "Ga", "Ga", "Ga", "Ga", "Ga", "Ga", "Ga", "Ga", "Ga", "Ga", "Ga", "Ga"], "cell": [[5.809, 0.0, 0.0], [-2.925066, 11.899769, 0.0], [0.0, 0.0, 21.661153]], "positions": [[0.121474, 1.765174, 0.069528], [0.146085, 1.751758, 3.082804], [0.1511, 1.742636, 6.149772], [0.11253, 1.768542, 9.157317], [2.732364, 1.860808, 3.070247], [2.724637, 1.835221, 6.149772], [2.737324, 1.859802, 9.162685], [0.099394, 5.910104, 0.093294], [0.105453, 5.719573, 3.108082], [0.077557, 5.701297, 6.149772], [0.096682, 5.763159, 9.129418], [2.853823, 6.170376, 3.030518], [2.804327, 6.116654, 6.149772], [2.863904, 6.172669, 9.282257], [0.150514, 9.909692, 0.031627], [0.148881, 10.045808, 3.066074], [0.156726, 10.068275, 6.149772], [0.141906, 10.038815, 9.235926], [2.720919, 10.117798, 3.076693], [2.720394, 10.160641, 6.149772], [2.714901, 10.090734, 9.217227], [4.308777, 0.069636, 1.548491], [4.319425, 0.119323, 4.612329], [4.31338, 0.089797, 7.674735], [1.424689, 3.736383, 1.530217], [1.414501, 3.685372, 4.612329], [1.425884, 3.694743, 7.686032], [1.48495, 3.77263, 10.774119], [4.355863, 3.992543, 1.539532], [4.323824, 3.931328, 4.612329], [4.325215, 3.936949, 7.682683], [-1.311822, 8.006135, 1.371888], [-1.394693, 8.044784, 4.612329], [-1.401794, 8.065926, 7.698356], [-1.323622, 8.009969, 10.944111], [1.377777, 8.181832, 1.454663], [1.43553, 8.239905, 4.612329], [1.414881, 8.23032, 7.702015], [-1.441884, 11.818286, 1.595459], [-1.445135, 11.78812, 4.612329], [-1.451096, 11.78187, 7.687627], [-1.452332, 11.768627, 10.713566], [2.980941, 4.012769, -0.00543], [2.944047, 4.021772, 3.065949], [2.93513, 3.978178, 6.149772], [2.955319, 4.022911, 9.225492], [-0.049719, 7.867301, 3.029022], [-0.026764, 7.884474, 6.149772], [-0.070135, 7.881929, 9.280192], [1.307579, 1.757354, 1.566235], [1.288566, 1.720147, 4.612329], [1.305966, 1.728511, 7.671808], [1.531783, 10.124372, 1.568683], [1.572087, 10.191712, 4.612329], [1.567511, 10.160593, 7.668079], [1.52858, 10.11214, 10.727565], [4.327522, 0.992391, 0.038252], [4.33601, 1.000169, 3.070517], [4.338347, 0.999544, 6.149772], [4.32072, 0.989853, 9.19436], [-1.469228, 10.877067, 3.09196], [-1.460451, 10.894951, 6.149772], [-1.479384, 10.855588, 9.197543], [0.039744, 4.859499, 1.54641], [0.015272, 4.7797, 4.612329], [0.020559, 4.774136, 7.66001], [2.906953, 7.151726, 1.457091], [2.88896, 7.11543, 4.612329], [2.882233, 7.122973, 7.703578], [2.894707, 7.157957, 10.85073], [0.124259, 1.827413, 12.30836], [0.124388, 1.845906, 15.433123], [0.122583, 1.83279, 18.554471], [2.692787, 1.884473, 12.325758], [2.699925, 1.914198, 15.433123], [2.695683, 1.908117, 18.547741], [2.745225, 1.865174, 0.068879], [0.080842, 5.961979, 12.289566], [0.081473, 5.960516, 15.433123], [0.09227, 5.956553, 18.565655], [2.851736, 6.137054, 12.368773], [2.884806, 6.1848, 15.433123], [2.882179, 6.170398, 18.531125], [2.854391, 6.129263, -0.06172], [0.146431, 9.913367, 12.283505], [0.124481, 9.860143, 15.433123], [0.128861, 9.870304, 18.560461], [2.673279, 10.029425, 12.254346], [2.716073, 9.915965, 15.433123], [2.70706, 9.942477, 18.570211], [2.689929, 10.032033, 0.0617], [4.308599, 0.0521, 10.705602], [4.293528, 0.027004, 13.875708], [4.298058, 0.012219, 16.990131], [4.302562, 0.080364, 20.172325], [1.48471, 3.820962, 13.881641], [1.491757, 3.828511, 16.990131], [1.480051, 3.796304, 20.116377], [4.334265, 3.905581, 10.775617], [4.361081, 3.957015, 13.88152], [4.354042, 3.953221, 16.990131], [4.36313, 3.948946, 20.10495], [-1.258245, 7.98188, 13.89697], [-1.255547, 7.968567, 16.990131], [-1.242511, 7.952775, 20.082016], [1.364699, 8.180503, 10.855911], [1.307468, 8.079496, 13.869973], [1.29488, 8.059449, 16.990131], [1.316033, 8.079841, 20.112635], [-1.471523, 11.770412, 13.871971], [-1.4658, 11.780909, 16.990131], [-1.452542, 11.78328, 20.114441], [2.98003, 4.023829, 12.336647], [2.986466, 4.070566, 15.433123], [2.986225, 4.050992, 18.551486], [-0.056139, 7.934248, 12.378593], [-0.081876, 7.893461, 15.433123], [-0.070597, 7.900452, 18.535994], [-0.04042, 7.909608, -0.059461], [1.265693, 1.760955, 10.732477], [1.28214, 1.785239, 13.87203], [1.287049, 1.800405, 16.990131], [1.251981, 1.784568, 20.137765], [1.534628, 10.047457, 13.853217], [1.520232, 10.016515, 16.990131], [1.529199, 10.07239, 20.144403], [4.310286, 0.978884, 12.29509], [4.311477, 0.996902, 15.433123], [4.305014, 0.989437, 18.563755], [-1.482109, 10.816694, 12.290268], [-1.484358, 10.798468, 15.433123], [-1.482047, 10.809405, 18.554838], [-1.471077, 10.833828, 0.03819], [0.023148, 4.896872, 10.766454], [0.038767, 4.972141, 13.863417], [0.034155, 4.96661, 16.990131], [0.039639, 4.973713, 20.141431], [2.923046, 7.165449, 13.890322], [2.917659, 7.170362, 16.990131], [2.927013, 7.157798, 20.077025]]}}, "run_times": ["r²SCAN relaxation of a strained layer in the DFT code (20 atoms): 55 s on 16 vCPUs (AMD EPYC).", "r²SCAN bands and permittivity of a strained layer in the DFT code (20 atoms): 321 s on 16 vCPUs (AMD EPYC).", "r²SCAN, HSE06, dielectric-dependent hybrid and spin–orbit levels of a strained layer in the DFT code (20 atoms): 89 s on 16 vCPUs (AMD EPYC).", "r²SCAN relaxation of a strained layer in the DFT code (20 atoms): 27 s on 16 vCPUs (AMD EPYC).", "r²SCAN bands and permittivity of a strained layer in the DFT code (20 atoms): 106 s on 16 vCPUs (AMD EPYC).", "r²SCAN, HSE06, dielectric-dependent hybrid and spin–orbit levels of a strained layer in the DFT code (20 atoms): 103 s on 16 vCPUs (AMD EPYC).", "r²SCAN relaxation of the superlattice (140 atoms): 94 s on 16 vCPUs (AMD EPYC)."]}